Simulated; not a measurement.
{"formula": "Ra2H2Po", "space_group": "I4/mmm", "property": "refractive index and optical absorption", "method": {"name": "r²SCAN with spin–orbit coupling, by independent particles, with the shift that would give HSE06's gap without the coupling, and without excitons, local fields or phonons", "program": "dft", "known_error": "In our tests it missed 15 measured gaps of compounds of Tl, Pb or Bi by 0.4 eV on average, mostly too low, and eight refractive indices were 4% too high."}, "notes": ["Each transition is smeared by 0.1 eV, which limits how well an onset is placed.", "The remaining notes are on the crystal's structure and ground state.", "Nearly all the compounds of Po and Ra from which the hull is built are copies of like elements' compounds, so a missing competing phase is likelier than usual.", "Without spin–orbit coupling, the gap in r²SCAN+rVV10 of a compound of Pb, Bi or Po can be far wider than the real one, as it is in PbTe and Bi₂Te₃.", "With spin–orbit coupling a gap in r²SCAN+rVV10 is usually too narrow, so it needn't be nearer the real one than the gap without."], "caution": "Some of these results are doubtful; see the notes after them.", "values": {"refractive_index_at_long_wavelengths": 2.39, "electronic_permittivity": 5.72, "refractive_index_at_589_nm": 2.67, "refractive_index_at_589_nm_by_polarisation": {"across c": 2.66, "along c": 2.71}, "birefringence_at_long_wavelengths": 0.015, "birefringence_at_589_nm": 0.054, "abbe_number": null, "onset_of_direct_absorption_at_1_per_μm_eV": 1.85, "onset_above_band_gap_eV": 0.29, "onset_of_direct_absorption_at_10_per_μm_eV": 3.01, "direct_absorption_at_589_nm_per_μm": 2.4, "efficiency_of_an_ideal_solar_cell_0.5_μm_thick_by_direct_absorption_percent": 21.6}, "structure": {"cell": {"a": 4.577, "c": 14.289}, "sites": [["Ra", "4e", 0, 0, 0.357], ["H", "4d", 0, 0.5, 0.25], ["Po", "2a", 0, 0, 0]], "relaxed_in": "r²SCAN+rVV10", "starting_structure": "a guess, made by putting other elements into another crystal's structure, with its cell estimated from like compounds, by learned potentials and a fit to DFT's volumes"}, "ground_state": {"method": "r²SCAN+rVV10", "program": "dft", "energy_above_hull_meV_per_atom": 0, "magnetic_order": "none"}, "notes_on_the_results": {"notes": ["Every transition is moved up by 0.31 eV, which without the coupling would make the least direct gap 2.25 eV, as in HSE06. The coupling narrows r²SCAN's least direct gap by 0.65 eV, to 1.29 eV, which the shift makes 1.60 eV. It narrows r²SCAN's band gap by 0.67 eV, and the same change turns the 2.23 eV in HSE06 into 1.56 eV.", "Some polarisation reaches 1 per μm at 1.77 eV, and at 2.33 eV all of them do, a spread of 0.56 eV. By axis, it is first reached at 2.33 eV across c and 1.77 eV along c.", "Up to 9 eV, the mean ε₂, smoothed by 0.1 eV, has a peak of 8.1 at 4.3 eV.", "Light of 589 nm lies above the direct gap, so the index there is the real part of a complex one, which we haven't tested and which can change fast with the wavelength. The mean index rises by 0.1535 from 656 to 486 nm, for an Abbe number of 10.9, which doesn't count, since the crystal absorbs at or near those wavelengths.", "Sunlight (AM1.5G) offers 27.0 mA/cm² above the band gap of 1.56 eV, of which a film 500 nm thick on a mirror, with no reflection at its front, absorbs 18.7. With only the radiative loss of a perfect absorber with that gap, a film's efficiency would be 21.6%.", "Without the coupling, by the same functional and shift, absorption would reach 1 per μm at 2.43 eV, which is 0.20 eV above its band gap of 2.23 eV; the spread between polarisations would be 0.37 eV; the index at 589 nm would be 2.55; a film's efficiency would be 12.9%."]}, "run_times": {"this_property": ["r²SCAN single point, 2 runs (5 atoms): 4 s (75 k-points) and 5 s (243 k-points) on 4 vCPUs (Intel Xeon).", "r²SCAN single point with band energies, 2 runs (5 atoms, 75 k-points): 4 s (bands at 13 k-points) and 11 s (bands at 55 k-points) on 4 vCPUs (Intel Xeon).", "HSE06 single point with band energies (5 atoms, 75 k-points, bands at 4 k-points): 15 s on 16 vCPUs (Intel Xeon).", "r²SCAN+SOC single point with band energies (5 atoms, 75 k-points, with a search for the band edges over many further k-points): 36 s on 16 vCPUs (Intel Xeon).", "r²SCAN+SOC single point with independent-particle optics (5 atoms, 147 k-points, 18,375-point k-mesh for the optics, 74 empty bands): 14 min on 32 vCPUs (Intel Xeon).", "r²SCAN single point with independent-particle optics (5 atoms, 147 k-points, 18,375-point k-mesh for the optics, 37 empty bands): 2.0 min on 16 vCPUs (Intel Xeon).", "r²SCAN single point with independent-particle optics (5 atoms, 147 k-points, 37 empty bands, k·p interpolation between the k-points): 40 s on 4 vCPUs (Intel Xeon).", "Together these used 8.2 vCPU-hours."]}}